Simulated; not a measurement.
{"formula": "BaSn3O4", "space_group": "P-62c", "property": "refractive index and optical absorption", "method": {"name": "r²SCAN by independent particles, moved to HSE06's gap, without excitons, local fields, phonons or spin–orbit coupling", "program": "dft", "known_error": "In our tests on 54 crystals with direct gaps over 1.2 eV, it missed the refractive index measured below the gap by 3% on average, while Abbe numbers were about a quarter too high, and absorption near the edge was often only half the measured."}, "notes": ["The onsets share the error of HSE06's gap. In our tests on 31 oxides and halides of Zn, Cd, Ga, In, Ge, Sn or Sb, HSE06's gap was nearly always narrower than the measured one, by 0.55 eV on average.", "The remaining notes are on the crystal's structure and ground state.", "The gap in r²SCAN is typically 20 to 30% too narrow, by our tests."], "structure": {"cell": {"a": 7.708, "c": 6.069}, "sites": [["Ba", "2c", "1/3", "2/3", 0.25], ["Sn", "6h", 0.3465, 0.1619, 0.25], ["O", "2d", "2/3", "1/3", 0.25], ["O", "6g", 0.3834, 0, 0]], "relaxed_in": "r²SCAN", "starting_structure": "a calculated one, made by putting other elements into a structure from the Materials Project or the Crystallography Open Database and relaxing it with the learned potential PET-OMat"}, "values": {"refractive_index_at_long_wavelengths": 2.31, "electronic_permittivity": 5.33, "refractive_index_at_589_nm": 2.49, "refractive_index_at_589_nm_by_polarisation": {"across c": 2.46, "along c": 2.54}, "birefringence_at_long_wavelengths": 0.067, "birefringence_at_589_nm": 0.075, "abbe_number": null, "onset_of_direct_absorption_at_1_per_μm_eV": 2.58, "onset_above_band_gap_eV": 0.02, "onset_of_direct_absorption_at_10_per_μm_eV": 3.48, "direct_absorption_at_589_nm_per_μm": 0, "efficiency_of_an_ideal_solar_cell_0.5_μm_thick_by_direct_absorption_percent": 10.6}, "ground_state": {"method": "r²SCAN", "program": "dft", "energy_above_hull_meV_per_atom": 33, "magnetic_order": "none"}, "notes_on_the_results": {"notes": ["Every transition is moved up by 0.39 eV, which makes the least direct gap 2.57 eV, as in HSE06. That is also its band gap.", "The transition across r²SCAN's least direct gap, at Γ, is allowed: its Kane energy 2|p|²/m is 2.7 eV, as a mean over polarisations (4.1 across c and 0.00 along c). That is summed over the 2 transitions within about 0.03 eV of the lowest.", "Some polarisation reaches 1 per μm at 2.57 eV, and at 2.79 eV all of them do, a spread of 0.22 eV. By axis, it is first reached at 2.57 eV across c and 2.79 eV along c.", "Up to 10 eV, the mean ε₂, smoothed, has peaks of 10 at 4.1 eV and 4.4 at 7.3 eV.", "The mean index rises by 0.2327 from 656 to 486 nm, for an Abbe number of 6.4, which doesn't count, since the crystal absorbs at or near those wavelengths.", "Sunlight (AM1.5G) offers 5.4 mA/cm² above the band gap of 2.57 eV, of which a film 500 nm thick on a mirror, with no reflection at its front, absorbs 5.1. With only the radiative loss of a perfect absorber with that gap, a film's efficiency would be 10.6%."]}, "run_times": {"this_property": ["HSE06 single point (16 atoms, 36 k-points): 50 s on 16 vCPUs (Intel Xeon).", "r²SCAN single point with independent-particle optics, 2 runs (16 atoms, 80 k-points): 25 s (1 k-point for the optics, 36 empty bands) and 11 min (71 empty bands) on 4 vCPUs (AMD EPYC).", "Together these used 59 vCPU-minutes."]}}